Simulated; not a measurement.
{"formula": "Gd3O4Cl", "space_group": "Cmcm", "property": "electric field gradients and quadrupole couplings", "method": {"name": "r²SCAN", "program": "dft", "known_error": "In our tests on 74 crystals, none a known magnet or with a U, 83 quadrupole couplings lay typically 10% from the measured ones, but small ones can be far off, and in four salts with nearly degenerate d orbitals Fe's Mössbauer splittings were mostly 1.6 to 3 times too large."}, "notes": ["The gradients are for atoms at rest. Vzz is the tensor's principal value of largest size. A coupling is the size of eQVzz/h, for the isotope's tabulated quadrupole moment Q (Stone, IAEA, INDC(NDS)-0833, 2021). A site's number counts its element's sites in the structure's order.", "Spin–orbit coupling is left out, which can move the gradients at and beside Gd. In our tests it moved some heavy elements' by next to nothing, and Bi's in Bi₂Se₃ by over half.", "The gradient at Gd1 and Gd2 is less sure than the known error says: in our tests on three metals, Gd's was 0.4 to 1.6 times the measured one.", "The gradients are those of the magnetic state, whose order, uneven filling of the orbitals or slight distortion can give a site a gradient or an asymmetry that the structure's symmetry forbids. Where it makes a site's atoms differ, the largest is given. An NQR line leaves out the hyperfine field of that order, which would split it.", "The remaining notes are on the crystal's structure and ground state.", "The gap in r²SCAN is typically 20 to 30% too narrow, by our tests.", "r²SCAN can choose the wrong magnetic order, or give one to a crystal that really has none."], "values": {"sites": {"Gd1": {"Vzz_1e21_V_per_m2": 20.6, "asymmetry": 0.64, "isotope": "155Gd", "quadrupole_coupling_size_MHz": 634, "highest_NQR_line_MHz": 338}, "Gd2": {"Vzz_1e21_V_per_m2": -25.2, "asymmetry": 0.68, "isotope": "155Gd", "quadrupole_coupling_size_MHz": 774, "highest_NQR_line_MHz": 416}, "O1": {"Vzz_1e21_V_per_m2": -1.83, "asymmetry": 0.4, "isotope": "17O", "quadrupole_coupling_size_MHz": 1.13, "highest_NQR_line_MHz": 0.33}, "O2": {"Vzz_1e21_V_per_m2": -0.78, "asymmetry": 0.54, "isotope": "17O", "quadrupole_coupling_size_MHz": 0.483, "highest_NQR_line_MHz": 0.138}, "O3": {"Vzz_1e21_V_per_m2": 0.92, "asymmetry": 0.67, "isotope": "17O", "quadrupole_coupling_size_MHz": 0.568, "highest_NQR_line_MHz": 0.159}, "Cl": {"Vzz_1e21_V_per_m2": -3.94, "asymmetry": 0.69, "Vzz_axis": "at 85° to its shortest bond (to Gd)", "isotope": "35Cl", "quadrupole_coupling_size_MHz": 7.79, "highest_NQR_line_MHz": 4.2}}}, "structure": {"cell": {"a": 4.065, "b": 11.839, "c": 11.799}, "sites": [["Gd", "4c", 0, 0.3746, 0.25], ["Gd", "8f", 0, 0.3235, 0.6006], ["O", "4c", 0, 0.5591, 0.25], ["O", "4c", 0, 0.7977, 0.25], ["O", "8f", 0, 0.2658, 0.0889], ["Cl", "4a", 0, 0, 0]], "relaxed_in": "r²SCAN", "starting_structure": "a calculated one, made by putting other elements into a structure from the Materials Project or the Crystallography Open Database and relaxing it with the learned potential PET-OMat"}, "ground_state": {"method": "r²SCAN", "program": "dft", "energy_above_hull_meV_per_atom": 8, "magnetic_order": "antiferromagnetic"}, "notes_on_the_results": {"notes": ["By Löwdin's projections, Cl's p orbital along the axis of Vzz holds 1.89 electrons, and the two across it 1.82 each on average. These counts move charge from anions to cations, so they compare only between sites with like neighbours, and to about 0.03 electron. In our tests an imbalance of under 0.2 electron followed the gradient poorly."]}, "run_times": {"this_property": ["r²SCAN single point with electric field gradients (16 atoms, 180 k-points, spin-polarised): 84 s on 16 vCPUs (Intel Xeon).", "r²SCAN single point (16 atoms, 180 k-points, spin-polarised): 79 s on 16 vCPUs (Intel Xeon).", "Together these used 43 vCPU-minutes."]}}